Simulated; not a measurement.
{"film": "amorphous In–Ga oxide (In:Ga = 3:1)", "defect": "an oxygen vacancy", "method": "Plane-wave PAW DFT in VASP 6.6.1, with the potentials In_d, Ga_d_GW, Zn, O and H, at 450 eV, in a periodic amorphous cell of about 72 metal atoms, made self-consistent at the one k-point (¼, ¼, ¼). Each run begins with a rough one in PBEsol, which in a charged cell gives a BRMIX warning, as it starts from neutral atoms. Every run is a single point at a structure that r²SCAN relaxed in our DFT code, in a cell that a learned potential had quenched. A defect's structure is a minimum from a search about one site. It needn't be the lowest there, nor its charge the stable one. The cell has one defect for about 100 O, and a uniform background cancels any charge. Its O are matched to the perfect film's by the least movement, which also names any vacant site, and a distance from the defect is from the nearest of that site and its H. r²SCAN and LAK are meta-GGAs, and HSE06 is a screened hybrid. A quadrupole coupling, as NMR sees it, is C_Q = eQV_zz/h, where V_zz is the largest principal value in size of the electric field gradient at the nucleus, with the atoms at rest and no spin. η is that tensor's asymmetry, from 0 to 1, and near 1 the sign of C_Q means little. Q is 2.85783 for ²H, −25.58 for ¹⁷O, 772 for ¹¹⁵In, 107 for ⁷¹Ga and 122 for ⁶⁷Zn, in mb (Pyykkö, Mol. Phys. 116, 1328, 2018), the last good to 8%. The cores are frozen, so their polarisation is left out. The atoms described are any H, any hydroxyl's O, the nearest metal to any H on metal and, where electrons are trapped, the nearby metal or pair of metals whose spheres gain most s electrons in r²SCAN. Beside an H, those must also match the metals that hold the electrons in our DFT code. If that leaves no O or no metal, the most changed one is added, which is that within 4 Å whose 1s level the defect moves most, up or down. In, Ga and Zn count as bonded to O within 2.65, 2.35 and 2.5 Å, and to H within 2.45, 2.2 and 2.25, and H to O within 1.3.", "film's_making": "The film is modelled by 8 cubic, periodic and stoichiometric cells of 180 atoms, with no surface and no hydrogen of their own. A learned potential cooled each from a melt, at 10 K/ps from 1,900 to 700 K, at no pressure. r²SCAN relaxed the cells to zero pressure, though a cube keeps a shear stress of about 1 GPa, and aged them: it put a vacancy (neutral, and +2) or a proton at each O, or a hydride beside each metal atom, relaxed, undid that and relaxed again, and kept any form that was over 0.04 eV lower with no O–O or metal–metal bond. A wider search can still find lower ones. A sputtered or ALD film isn't made so, and its structure may differ.", "known_errors": "Against PySCF's r²SCAN with all electrons in 11 small molecules, the gradients at In, Ga and Zn were on average 10 to 12% too small with the usual potentials, and 2 to 4% with semicore ones, which free the next s and p shells. With either they were about 4% too small at O, and 3% too large at H. In four cells of amorphous InGaZnO₄, semicore potentials raised In's by 10%, Ga's by 9% and Zn's by 4%. No value here is corrected for that. In five defects' cells with the usual potentials, a cutoff of 600 eV or four k-points moved an element's in r²SCAN by under 1% on average. No larger cell was tried, and no second code has repeated a film.", "lab_check": "Against seven measured couplings of Zn, Ga and O in crystalline oxides and hydroxides, r²SCAN's median miss was 20%, which misses our bar of 15%, LAK's 20% and HSE06's 18%. r²SCAN's were 20 to 26% too small at three Ga, 43% at the one Zn, and up to 17% too large at three O. With semicore potentials, which we tried afterwards, its median miss was 18%. We found none at In or H, or in a film.", "series": "Quadrupole couplings: oxygen vacancies in amorphous In–Ga oxide (In:Ga = 3:1)", "cell": {"name": "cell 4, site 170", "atoms_with_no_defect": "In54 Ga18 O108", "side_Å": 13.26, "film's_density_g/cm³": 6.51}, "charge": "0", "metals_about_the_vacant_site_in_the_perfect_film": "In3", "atoms_within_4_Å_of_the_defect_or_described_below,_by_their_numbers_in_this_cell,_xyz_in_Å": "the vacant site: 0.00 0.00 0.00; In 12: 1.32 -0.86 -0.65; In 23: -0.96 -1.07 1.35; In 20: -1.50 1.40 -0.64; O 98: 2.50 -0.15 1.18; O 121: -2.70 0.14 0.60; O 114: -1.98 -0.17 -2.08; O 128: -0.50 0.59 2.86; O 170: 1.11 -2.74 0.23; O 76: 0.04 2.52 -1.61; O 160: 1.94 0.35 -2.28; O 93: -0.99 2.97 0.93; O 117: -1.92 -2.65 0.04; O 102: 0.47 -2.03 2.71; O 112: 0.29 -2.24 -2.89; In 2: -3.25 -1.41 -1.05; In 19: 1.62 -0.35 3.34; In 0: 0.16 2.66 2.66; In 42: 3.29 1.74 0.58; O 77: 1.84 3.05 1.34; In 24: -0.19 -3.80 -0.85; In 27: 0.78 1.76 -3.44; O 151: 3.23 -1.90 -1.30", "about_this_form": ["This form is a minimum in r²SCAN, but not in HSE06. Relaxing it in HSE06 in our DFT code led to another structure, with a move of 0.6 Å and a formation energy about 0.1 eV lower. All values here, HSE06's included, are at r²SCAN's structure.", "In r²SCAN this form's highest filled level lies over the conduction edge or within 0.3 eV of it, so in a larger cell the band may take its electrons."], "nuclei": [{"nucleus": "¹⁷O of atom 98", "is": "the most changed O within 4 Å", "neighbours_(and_how_many_O_each_metal_has)": "In at 2.14 Å (5 O), In at 2.18 Å (6 O), In at 2.29 Å (4 O), In at 2.34 Å (6 O)", "from_the_defect_Å": 2.76, "in_the_perfect_film": "In at 2.11 Å (5 O), In at 2.11 Å (6 O), In at 2.22 Å (6 O)", "moved_from_there_Å": 0.2, "in_the_perfect_film_in_r²SCAN": {"C_Q_MHz": 3.85, "η": 0.33}, "C_Q_MHz": {"r²SCAN": -1.43, "LAK": -1.41, "HSE06": -1.52}, "η": {"r²SCAN": 0.79, "LAK": 0.79, "HSE06": 0.91}}, {"nucleus": "¹¹⁵In of atom 12", "is": "a metal with a share of the trapped electrons", "neighbours": "O at 2.08, 2.12, 2.27 and 2.29 Å; nearest metal In at 3.04 Å", "from_the_defect_Å": 1.71, "in_the_perfect_film": "O at 2.06, 2.06, 2.11, 2.14 and 2.33 Å; nearest metal In at 3.08 Å", "moved_from_there_Å": 0.44, "s_electrons_gained_in_r²SCAN": 0.09, "in_the_perfect_film_in_r²SCAN": {"C_Q_MHz": 404, "η": 0.06}, "C_Q_MHz": {"r²SCAN": 284, "LAK": 295, "HSE06": 302}, "η": {"r²SCAN": 0.78, "LAK": 0.64, "HSE06": 0.72}}, {"nucleus": "¹¹⁵In of atom 23", "is": "a metal with a share of the trapped electrons", "neighbours": "O at 2.19, 2.20, 2.25, 2.27 and 2.29 Å; nearest metal In at 3.04 Å", "from_the_defect_Å": 1.97, "in_the_perfect_film": "O at 2.07, 2.18, 2.19, 2.25, 2.26 and 2.27 Å; nearest metal In at 3.24 Å", "moved_from_there_Å": 0.1, "s_electrons_gained_in_r²SCAN": 0.07, "in_the_perfect_film_in_r²SCAN": {"C_Q_MHz": -215, "η": 0.81}, "C_Q_MHz": {"r²SCAN": 111, "LAK": 117, "HSE06": 121}, "η": {"r²SCAN": 0.74, "LAK": 0.73, "HSE06": 0.72}}], "other_atoms_within_4_Å": {"columns": "the atom (and its neighbours), its distance from the defect in Å, C_Q in MHz in the perfect film in r²SCAN, the same here in r²SCAN, LAK and HSE06, and η here in r²SCAN", "rows": ["In 20 (5 O, was 6 O) 2.15 201 -159 -154 -168 0.67", "O 121 (In4) 2.77 -2.95 -2.80 -2.56 -2.94 0.40", "O 114 (In3) 2.88 6.01 6.18 5.71 6.54 0.14", "O 128 (In4) 2.96 3.38 3.21 3.02 3.36 0.17", "O 170 (In3) 2.96 5.51 5.57 5.16 5.86 0.11", "O 76 (In4) 2.99 3.04 3.12 2.89 3.27 0.39", "O 160 (In4) 3.02 -1.93 2.08 1.98 2.10 0.94", "O 93 (In4) 3.26 -1.89 1.92 1.78 1.97 0.73", "O 117 (In4) 3.27 -0.85 0.60 0.56 0.64 0.56", "O 102 (In4) 3.41 -1.07 -1.17 -1.21 -1.17 0.13", "O 112 (In4) 3.67 2.61 -2.24 -2.23 -2.36 0.55", "In 2 (5 O) 3.69 -260 -257 -254 -271 0.13", "In 19 (6 O) 3.73 218 -237 -236 -249 0.44", "In 0 (6 O) 3.76 159 177 174 185 0.58", "In 42 (5 O) 3.77 182 138 137 149 0.62", "O 77 (In3Ga) 3.80 2.32 2.58 2.40 2.78 0.24", "In 24 (6 O, was 5 O) 3.90 -425 -422 -418 -446 0.57", "In 27 (5 O) 3.95 189 180 178 191 0.82", "O 151 (In2Ga) 3.97 5.80 5.90 5.53 6.20 0.16"]}, "run_times": ["r²SCAN ground state, with core levels and field gradients, in VASP, 2 runs (179 to 180 atoms): 552 to 571 s each on 16 vCPUs (AMD EPYC, Intel Xeon).", "LAK ground state, with core levels and field gradients, in VASP (179 atoms): 988 s on 16 vCPUs (AMD EPYC).", "HSE06 ground state, with core levels and field gradients, in VASP (179 atoms): 3,243 s on 16 vCPUs (AMD EPYC)."]}